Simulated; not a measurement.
{"formula": "Zn2BeCl6", "space_group": "C2/c", "property": "electric field gradients and quadrupole couplings", "method": {"name": "r²SCAN+rVV10", "program": "dft", "known_error": "In our tests on 74 crystals, 83 quadrupole couplings of various elements lay typically 10% from the measured ones, and within 25% four times in five, though small ones can be far off."}, "notes": ["The gradients are for atoms at rest. Vzz is the tensor's principal value of largest size. A coupling is the size of eQVzz/h, for the isotope's tabulated quadrupole moment Q (Stone, IAEA, INDC(NDS)-0833, 2021). A site's number counts its element's sites in the structure's order.", "The remaining notes are on the crystal's structure and ground state.", "The gap of a halide in r²SCAN+rVV10 is typically 25 to 35% too narrow, by our tests."], "caution": "Some of these results are doubtful; see the notes after them.", "values": {"sites": {"Zn": {"Vzz_1e21_V_per_m2": 2.23, "asymmetry": 0.76, "isotope": "67Zn", "quadrupole_coupling_size_MHz": 6.58, "highest_NQR_line_MHz": 1.81}, "Be": {"Vzz_1e21_V_per_m2": 0.023, "asymmetry": 0.93, "isotope": "9Be", "quadrupole_coupling_size_MHz": 0.03, "highest_NQR_line_MHz": 0.017}, "Cl1": {"Vzz_1e21_V_per_m2": -11.4, "asymmetry": 0.96, "Vzz_axis": "at 88° to its shortest bond (to Be)", "isotope": "35Cl", "quadrupole_coupling_size_MHz": 22.5, "highest_NQR_line_MHz": 12.9}, "Cl2": {"Vzz_1e21_V_per_m2": 11.5, "asymmetry": 0.81, "Vzz_axis": "at 36° to its shortest bond (to Be)", "isotope": "35Cl", "quadrupole_coupling_size_MHz": 22.8, "highest_NQR_line_MHz": 12.6}, "Cl3": {"Vzz_1e21_V_per_m2": -11.4, "asymmetry": 0.94, "Vzz_axis": "at 89° to its shortest bond (to Zn)", "isotope": "35Cl", "quadrupole_coupling_size_MHz": 22.6, "highest_NQR_line_MHz": 12.9}}}, "structure": {"cell": {"a": 12.278, "b": 12.932, "c": 5.98, "beta": 115.28}, "sites": [["Zn", "8f", 0.2112, 0.0858, 0.3943], ["Be", "4e", 0, 0.3029, 0.25], ["Cl", "8f", 0.0957, 0.3925, 0.5509], ["Cl", "8f", 0.1104, 0.2203, 0.1459], ["Cl", "8f", 0.1591, 0.0734, 0.7115]], "relaxed_in": "r²SCAN+rVV10", "starting_structure": "a calculated one from the Alexandria database"}, "ground_state": {"method": "r²SCAN+rVV10", "program": "dft", "energy_above_hull_meV_per_atom": 19, "magnetic_order": "none"}, "notes_on_the_results": {"notes": ["By Löwdin's projections, Cl1's p orbital along the axis of Vzz holds 1.93 electrons, and the two across it 1.78 each on average; Cl2's p orbital along the axis of Vzz holds 1.72 electrons, and the two across it 1.88 each on average; Cl3's p orbital along the axis of Vzz holds 1.98 electrons, and the two across it 1.83 each on average. These counts move charge from anions to cations, so they compare only between sites with like neighbours, and to about 0.03 electron. In our tests an imbalance of under 0.2 electron followed the gradient poorly.", "Where the asymmetry is near 1, Vzz's sign and axis say little.", "The remaining notes are on the crystal's structure and ground state.", "The crystal's relaxation moved far from the starting structure."]}, "run_times": {"this_property": ["r²SCAN+rVV10 single point with electric field gradients (18 atoms, 90 k-points): 6 s on 16 vCPUs (AMD EPYC).", "r²SCAN+rVV10 single point (18 atoms, 90 k-points): 13 s on 16 vCPUs (Intel Xeon).", "Together these used 5.1 vCPU-minutes."]}}